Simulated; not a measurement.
{"formula": "Ti3Zn2Al", "space_group": "P4/mmm", "property": "magnetic ground state among collinear orders", "method": {"name": "r²SCAN", "program": "dft", "known_error": "On metals with no moment on V to Ni or in an f shell in our tests, it told rightly whether a magnet has a net moment or is an antiferromagnet in 4 of 7, gave moments to 7 of 18 that have no magnetic order, and made weak magnets' moments several times too large. Its competing phases and elements may have used any of our builds. Put on one zero, their energies agreed within 0.13 meV per atom in nine of ten, but about one magnetic run in fifty ended in another state."}, "notes": ["The moments are spins alone, and a site's is that within a sphere whose radius is about 0.4 of its atom's shortest bond.", "A label such as Ti1 counts that element's sites, in the structure's order.", "r²SCAN can give a metal moments that are too large, or that the real one lacks, and can choose the wrong order."], "caution": "Some of these results are doubtful; see the notes after them.", "values": {"magnetic_order": "antiferromagnetic", "kind_of_order_is_decided_in_this_method": false, "net_moment_μB_per_formula_unit": 0.0, "site_moments_μB": {"Ti1": [0.74, -0.74], "Ti2": [0.7, -0.7]}, "list_of_orders": [{"order": "parallel spins", "energy_meV_per_magnetic_atom": 0}, {"order": "the ground state's order (spins opposed in 1/4 of the Ti1–Ti1 pairs at 2.80 Å, none of the Ti1–Ti2 pairs at 3.91 Å and none of the Ti2–Ti2 pairs at 4.14 Å)", "energy_meV_per_magnetic_atom": 0.7}, {"order": "spins opposed in none of the Ti1–Ti1 pairs at 2.80 Å, half of the Ti1–Ti2 pairs at 3.91 Å and all of the Ti2–Ti2 pairs at 4.14 Å", "energy_meV_per_magnetic_atom": 2.1}, {"order": "spins opposed in all of the Ti1–Ti1 pairs at 2.80 Å, none of the Ti1–Ti2 pairs at 3.91 Å and all of the Ti2–Ti2 pairs at 4.14 Å (0.2 μB on only 2/3 of the Ti)", "energy_meV_per_magnetic_atom": 66}]}, "structure": {"cell": {"a": 2.799, "c": 11.959}, "sites": [["Ti", "1a", 0, 0, 0], ["Ti", "2g", 0, 0, 0.3267], ["Zn", "2h", 0.5, 0.5, 0.1636], ["Al", "1d", 0.5, 0.5, 0.5]], "relaxed_in": "r²SCAN", "starting_structure": "a calculated one from the Open Quantum Materials Database"}, "ground_state": {"method": "r²SCAN", "program": "dft", "energy_above_hull_meV_per_atom": 1}, "notes_on_the_results": {"notes": ["By their coarse meshes of k-points, the list's energies can be several meV off.", "The magnetic order is undecided, since the lowest states are too close to rank with confidence. One of them has a net moment of 2.8 μB per formula unit, and the values are for another. Spins are opposed in 1/4 of the Ti1–Ti1 pairs at 2.80 Å and in 1/4 of the Ti2–Ti2 pairs at 2.80 Å. The spins form (100) layers 2.8 Å apart, two up and two down.", "This is the lowest state found from 15 collinear starts. The list's distances and energies, per Ti, are from rougher runs with fewer k-points, on the structure relaxed from parallel spins. With the two compared states relaxed and with the full k-points, this state lies 1.0 meV per Ti below parallel spins. The list leaves out further states, from +2.6 up.", "In its magnetic order, a distortion strains the crystal by up to 0.4% and shifts atoms by up to 0.02 Å, which is averaged out in the structure that is given."]}}